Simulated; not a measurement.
{"formula": "InBF4", "space_group": "Pnma", "property": "point defect", "of": {"defect": "F vacancy", "site": ["F", "8d", 0.0821, 0.0458, 0.7967]}, "method": {"name": "r²SCAN supercell at one k-point, searched from several starting structures in PBEsol, corrected for its size, and set against HSE06's band edges", "program": "VASP 6.6.1, with our DFT code for the band edges and the permittivity, and pydefect 0.10.1 for the correction", "known_error": "Seven anion vacancies' levels were 0.6 eV from measured ones on average; formation energies were 0.5 eV off for Schottky and Frenkel pairs, nearly all in halides, and a like calculation of neutral oxygen vacancies was 0.8 eV off."}, "notes": ["Only the nearest neighbours are listed, so longer bonds may be left out.", "The remaining notes are on the crystal's structure and ground state.", "The gap of a halide in r²SCAN is typically 25 to 35% too narrow, by our tests."], "caution": "Some of these results are doubtful; see the notes after them.", "values": {"stable_charges": null, "transition_levels": null, "formation_energy_with_fermi_level_at_valence_band_top_eV": null, "formation_energy_with_fermi_level_in_mid_gap_eV": null}, "structure": {"cell": {"a": 9.054, "b": 5.606, "c": 7.282}, "sites": [["In", "4c", 0.184, 0.25, 0.1697], ["B", "4c", 0.0694, 0.25, 0.6844], ["F", "4c", 0.1858, 0.25, 0.557], ["F", "4c", 0.4333, 0.25, 0.9038], ["F", "8d", 0.0821, 0.0458, 0.7967]], "relaxed_in": "r²SCAN", "starting_structure": "a measured one from the Crystallography Open Database"}, "ground_state": {"method": "r²SCAN", "program": "our DFT code", "energy_above_hull_meV_per_atom": 0, "magnetic_order": "none"}, "notes_on_the_results": {"notes": ["Charges from +1 to −3 were calculated, in a supercell of 96 atoms whose images lie 11.6 Å apart. There, at one mean-value k-point, away from Γ, VASP relaxed ten defect structures with PBEsol, and then, with r²SCAN, the best at each charge that the defect held. A relaxation stops, often at its first step in the second functional, once it is predicted to gain under 4 meV more in the first or 8 meV in the second, and that gain is counted. One that runs out of steps may have up to 50 meV left. The size correction (after Kumagai and Oba) uses a static permittivity of 16 to 20 by axis. Of three sites it is on the one that is lowest at a charge of +1, by 0.12 and 0.36 eV in PBEsol. Its other charges were started only there, and on another site its levels may differ.", "The band edges are HSE06's, by our DFT code, 5.4 eV apart. Aligned by the mean electrostatic potential, HSE06's valence-band top lies 0.37 eV below r²SCAN's, and its conduction-band bottom 0.32 eV above r²SCAN's, whose gap is 4.66 eV with the supercell's settings. Unless it is said below, a deep level stays put while those edges move, so its depth changes by that edge's shift.", "The defect's levels aren't settled, since at a charge of −3 the whole cell rearranged. Started from the same rearrangement, the perfect supercell gains nothing that matters in PBEsol, so the rearrangement is the defect's own, and reaches too far for this cell.", "The study goes on without counting those runs of the defect, so none of the numbers below is settled. That leaves no calculated state at a charge of −3, though one there may be stable. It may lie far lower, so any formation energy below may be far too high, and any charge beyond those that were calculated is a guess. As the Fermi level rises through the gap, the defect's charge goes from +1 to −1, then −2. (+1/−1) lies 3.85 eV above the valence-band top and 1.51 eV below the conduction-band bottom. It takes more than one electron at once (negative U), and there the charge 0 lies 0.17 eV higher. (−1/−2) lies 4.60 eV above the valence-band top and 0.76 eV below the conduction-band bottom. A missing state could only deepen the donor level.", "At a charge of +1, one F atom nearby moves 1.0 Å towards the site, and then has 2 B at 1.56 to 1.60 Å, while one other F atom moves 0.8 Å towards the site. At a charge of −1, its nearest B (at first 1.41 Å away) moves about 0.15 Å inwards. At a charge of −2, with one unpaired electron and 85% of the atoms' spin on three In, one In atom nearby moves 1.2 Å towards the site, and then has 1 B at 2.84 Å, 2 In at 2.97 to 3.12 Å and 6 F at 2.99 to 3.41 Å, while 2 other In atoms move 0.8 to 1.1 Å towards the site.", "Formation energy, not settled: 0.71 eV with the Fermi level in mid-gap (−1.97 eV at the valence-band top and −0.39 eV at the conduction-band bottom), under the conditions of growth that favour the defect most, with a chemical potential, counted from the element at 0 K, of −4.09 eV for F, in equilibrium with elemental B and elemental In. Under the conditions that favour it least, it costs 0.67 eV more. Where the energy is below zero, the defect would form until it had moved the Fermi level.", "At a charge of −1 the defect can capture a hole from the valence-band top, which frees 3.68 eV. Its luminescence isn't settled, since its levels aren't, so these numbers are only for information. The atoms then move, by 12.8 amu^½ Å in mass-weighted distance, and give 1.53 eV to phonons, so the emission peaks at 2.15 eV. Of that relaxation, 0.59 eV is the correction for the cell's size, mostly for the ions' polarisation beyond it. The motion and its forces are only those within the cell. By the forces that set off that motion, the phonons' mean energy is 59 meV, and so the Huang–Rhys factor is 26. That makes the band 0.71 eV wide at half its height in the cold, and 0.78 eV at 300 K. The two states' parabolas cross 0.75 eV up, which is the classical barrier to capture without light. Any error in HSE06's gap passes into these energies. This capture is at the level (0/−1), 3.68 eV above the valence-band top and 1.68 eV below the conduction-band bottom. That isn't among the levels above, since the state at a charge of 0 misses being stable by 0.17 eV where it comes nearest. In that state, with one unpaired electron and 76% of the atoms' spin on one B and one In, its nearest B (at first 1.41 Å away) moves about 0.1 Å inwards.", "At a charge of −3 at least one starting structure didn't settle, or rearranged the whole cell, and is left out. At a charge of −2 the defect has more electrons than its kind usually holds. The extra electrons may be trapped on the host's atoms beside it, and no run shows whether they would be lower if trapped far away.", "These further numbers aren't settled. A state at a charge of −3 isn't counted, since the whole cell rearranged. If it is counted, then by r²SCAN's own states, at +1, 0, −1, −2 and −3, (−1/−3) lies 1.05 eV below the conduction-band bottom."]}, "run_times": {"this_property": ["Our DFT code, r²SCAN single point, 2 runs (24 atoms): 10 s (24 k-points) and 20 s (96 k-points) on 4 vCPUs (AMD EPYC).", "Our DFT code, HSE06 single point with band energies (24 atoms, 18 k-points, bands at 4 k-points): 93 s on 16 vCPUs (AMD EPYC).", "Our DFT code, r²SCAN single point with band energies (24 atoms, 60 k-points, bands at 4 k-points): 15 s on 4 vCPUs (AMD EPYC).", "Our DFT code, r²SCAN DFPT Γ-point phonons, permittivity and Born charges with their ground state (24 atoms, 24 k-points, further k-points of its own for the field's response): 49 s on 16 vCPUs (AMD EPYC).", "pydefect, finite-size charge corrections, 12 runs: 2 to 3 s each on 4 vCPUs (AMD EPYC), summing to 27 s.", "Its runs, timed or not, include those on the perfect crystal, and any on an element, but not those behind its hull of competing phases."]}}